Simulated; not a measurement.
{"material": "amorphous Ga₀.₉Nb₀.₁O₁.₆ on GaN", "family": "amorphous insulators on GaN and silicon carbide", "design": {"channel": "GaN", "host": "Ga", "guest": "Nb", "share": 0.1, "nitrogen": 0}, "what": "one periodic stack of amorphous Ga₀.₉Nb₀.₁O₁.₆ and GaN(0001), with two interfaces", "formula": "Ga163Nb5H18N120O86", "method": "Quenched from the melt with the learned potential PET-MAD, and partly relaxed in r²SCAN with the channel's inner planes held. The barriers use this stack's line-up, HSE06 edges for the channel, and dielectric-dependent PBE0 edges for the vibrating glass. The channel is two mirrored halves, whose backs are capped with hydrogen and face each other across a gap.", "check_against_measurements": {"summary": "Barriers for holes were compared with 18 photoemission values from three groups, mostly of simple oxides on GaN. A change of insulator within one group's values was 0.63 eV off, against 1.03 eV for predicting no change, but among the metal oxides alone it was hardly better than predicting no change. Barriers for electrons failed the same check (1.6 eV off, no better than no change), and oxynitrides, the interface's own dipole and the other properties are unchecked.", "properties": {"barrier for holes": {"bar": "missed, with an error in a change of 0.63 eV, where 0.5 was allowed and predicting no change gives 1.03", "least_change_taken_as_resolved": "0.65 eV"}}, "failed": {"barrier for electrons": "an error in a change of 1.63 eV, against a bar of 0.50 and 1.60 for predicting no change"}}, "known_limit": "Against 12 measured cases on GaN and SiC, ten of this method's conduction edges were within about 0.8 eV, as often high as low. MgO's was about 3 eV too low, and that of an oxide of Al and Ti 1.5 eV too high. So a change in the barrier for electrons between insulators was no better than predicting none.", "caveats": ["By our own rule, a cell is partly crystallised if its cations' strongest Bragg peak is over half a perfect crystal's. Glassy ones have 0.15 to 0.4 of it, and some lie between.", "The hybrid's gaps of these glasses can miss those of real films by about 2 eV either way. Silica's is 9.9 eV against a measured 8.9 (Afanas'ev and Stesmans, 2000), and MgO's barriers on GaN are 2.3 eV for holes and 0.1 for electrons, against a measured 1.2 and 2.8 (Supardan and colleagues, 2019)."], "against_photoemission": "This very pair wasn't compared. In the check's Ga₂O₃ on GaN, the insulator's conduction edge over the channel's valence edge is 0.38 eV below one group's measured value, and the barrier for holes is within 0.1 eV of one group's measured value. This design may miss by another amount.", "quench_ps": 14.1, "partly_crystallised": false, "strongest_bragg_peak_of_the_cations": 0.197, "barriers_ev": {"electrons": 0.571, "holes": 1.409}, "r2scan_gap_at_one_k_point_ev": 2.404, "largest_force_left_ev_angstrom": 0.059, "structure_from_learned_potential": {"lattice_angstrom": [[9.567, 5.524, 0.0], [-9.567, 5.524, 0.0], [0.0, 0.0, 45.852]], "sites_fractional": [["Ga", 0.0009, 0.5024, 0.6123], ["Ga", 0.1642, 0.8329, 0.6114], ["Ga", 0.0025, 0.0061, 0.6088], ["Ga", 0.1677, 0.3372, 0.612], ["Ga", 0.3388, 0.6715, 0.6123], ["Ga", 0.3326, 0.1709, 0.6113], ["Ga", 0.4992, 0.4993, 0.6113], ["Ga", 0.6678, 0.8322, 0.6138], ["Ga", 0.4994, 0.001, 0.6111], ["Ga", 0.6683, 0.3375, 0.6119], ["Ga", 0.8344, 0.6687, 0.6119], ["Ga", 0.8338, 0.1691, 0.6123], ["N", 0.1692, 0.6685, 0.5983], ["N", 0.3312, 0.0011, 0.5979], ["N", 0.1692, 0.1735, 0.5967], ["N", 0.3341, 0.5024, 0.5977], ["N", 0.5044, 0.8364, 0.5982], ["N", 0.5012, 0.3337, 0.5975], ["N", 0.667, 0.6665, 0.5981], ["N", 0.83, 0.0006, 0.598], ["N", 0.6673, 0.1691, 0.5986], ["N", 0.8364, 0.5037, 0.5976], ["N", 0.9997, 0.8363, 0.5976], ["N", 0.0003, 0.3356, 0.5982], ["Ga", 0.1672, 0.6667, 0.5556], ["Ga", 0.3329, 0.0001, 0.5554], ["Ga", 0.1677, 0.1683, 0.5547], ["Ga", 0.3333, 0.5001, 0.5554], ["Ga", 0.5009, 0.8334, 0.5557], ["Ga", 0.5004, 0.3334, 0.5553], ["Ga", 0.6668, 0.6668, 0.5556], ["Ga", 0.8316, 0.9997, 0.5554], ["Ga", 0.667, 0.1672, 0.5557], ["Ga", 0.834, 0.5006, 0.5554], ["Ga", 0.9998, 0.8332, 0.5551], ["Ga", 0.0002, 0.3337, 0.5556], ["N", 0.0, 0.5, 0.5413], ["N", 0.1667, 0.8333, 0.5413], ["N", 0.0, 0.0, 0.5413], ["N", 0.1667, 0.3333, 0.5413], ["N", 0.3333, 0.6667, 0.5413], ["N", 0.3333, 0.1667, 0.5413], ["N", 0.5, 0.5, 0.5413], ["N", 0.6667, 0.8333, 0.5413], ["N", 0.5, 0.0, 0.5413], ["N", 0.6667, 0.3333, 0.5413], ["N", 0.8333, 0.6667, 0.5413], ["N", 0.8333, 0.1667, 0.5413], ["Ga", 0.0, 0.5, 0.4986], ["Ga", 0.1667, 0.8333, 0.4986], ["Ga", 0.0, 0.0, 0.4986], ["Ga", 0.1667, 0.3333, 0.4986], ["Ga", 0.3333, 0.6667, 0.4986], ["Ga", 0.3333, 0.1667, 0.4986], ["Ga", 0.5, 0.5, 0.4986], ["Ga", 0.6667, 0.8333, 0.4986], ["Ga", 0.5, 0.0, 0.4986], ["Ga", 0.6667, 0.3333, 0.4986], ["Ga", 0.8333, 0.6667, 0.4986], ["Ga", 0.8333, 0.1667, 0.4986], ["N", 0.1667, 0.6667, 0.4847], ["N", 0.3333, 1.0, 0.4847], ["N", 0.1667, 0.1667, 0.4847], ["N", 0.3333, 0.5, 0.4847], ["N", 0.5, 0.8333, 0.4847], ["N", 0.5, 0.3333, 0.4847], ["N", 0.6667, 0.6667, 0.4847], ["N", 0.8333, 1.0, 0.4847], ["N", 0.6667, 0.1667, 0.4847], ["N", 0.8333, 0.5, 0.4847], ["N", 0.0, 0.8333, 0.4847], ["N", 1.0, 0.3333, 0.4847], ["Ga", 0.1667, 0.6667, 0.442], ["Ga", 0.3333, 1.0, 0.442], ["Ga", 0.1667, 0.1667, 0.442], ["Ga", 0.3333, 0.5, 0.442], ["Ga", 0.5, 0.8333, 0.442], ["Ga", 0.5, 0.3333, 0.442], ["Ga", 0.6667, 0.6667, 0.442], ["Ga", 0.8333, 1.0, 0.442], ["Ga", 0.6667, 0.1667, 0.442], ["Ga", 0.8333, 0.5, 0.442], ["Ga", 0.0, 0.8333, 0.442], ["Ga", 1.0, 0.3333, 0.442], ["N", 0.0, 0.5, 0.428], ["N", 0.1667, 0.8333, 0.428], ["N", 0.0, 0.0, 0.428], ["N", 0.1667, 0.3333, 0.428], ["N", 0.3333, 0.6667, 0.428], ["N", 0.3333, 0.1667, 0.428], ["N", 0.5, 0.5, 0.428], ["N", 0.6667, 0.8333, 0.428], ["N", 0.5, 0.0, 0.428], ["N", 0.6667, 0.3333, 0.428], ["N", 0.8333, 0.6667, 0.428], ["N", 0.8333, 0.1667, 0.428], ["Ga", 0.0, 0.5, 0.3853], ["Ga", 0.1667, 0.8333, 0.3853], ["Ga", 0.0, 0.0, 0.3853], ["Ga", 0.1667, 0.3333, 0.3853], ["Ga", 0.3333, 0.6667, 0.3853], ["Ga", 0.3333, 0.1667, 0.3853], ["Ga", 0.5, 0.5, 0.3853], ["Ga", 0.6667, 0.8333, 0.3853], ["Ga", 0.5, 0.0, 0.3853], ["Ga", 0.6667, 0.3333, 0.3853], ["Ga", 0.8333, 0.6667, 0.3853], ["Ga", 0.8333, 0.1667, 0.3853], ["N", 0.1667, 0.6667, 0.3714], ["N", 0.3333, 1.0, 0.3714], ["N", 0.1667, 0.1667, 0.3714], ["N", 0.3333, 0.5, 0.3714], ["N", 0.5, 0.8333, 0.3714], ["N", 0.5, 0.3333, 0.3714], ["N", 0.6667, 0.6667, 0.3714], ["N", 0.8333, 1.0, 0.3714], ["N", 0.6667, 0.1667, 0.3714], ["N", 0.8333, 0.5, 0.3714], ["N", 0.0, 0.8333, 0.3714], ["N", 1.0, 0.3333, 0.3714], ["H", 0.3333, 1.0, 0.3491], ["H", 0.1667, 0.1667, 0.3491], ["H", 0.3333, 0.5, 0.3491], ["H", 0.5, 0.8333, 0.3491], ["H", 0.6667, 0.6667, 0.3491], ["H", 0.6667, 0.1667, 0.3491], ["H", 0.8333, 0.5, 0.3491], ["H", 0.0, 0.8333, 0.3491], ["H", 1.0, 0.3333, 0.3491], ["Ga", 0.0032, 0.5021, 0.0015], ["Ga", 0.1685, 0.8314, 0.9998], ["Ga", 0.9944, 0.9963, 0.9995], ["Ga", 0.1686, 0.33, 0.9998], ["Ga", 0.3328, 0.6627, 0.9998], ["Ga", 0.3297, 0.1609, 0.0003], ["Ga", 0.4997, 0.4929, 0.0015], ["Ga", 0.659, 0.8269, 0.0005], ["Ga", 0.4993, 0.0001, 0.9981], ["Ga", 0.6672, 0.3331, 0.9998], ["Ga", 0.8307, 0.6674, 0.9996], ["Ga", 0.8351, 0.1664, 0.0001], ["N", 0.1689, 0.6664, 0.0143], ["N", 0.3318, 0.9971, 0.0142], ["N", 0.1624, 0.1607, 0.0142], ["N", 0.3335, 0.4966, 0.0138], ["N", 0.4956, 0.8318, 0.0136], ["N", 0.4986, 0.3253, 0.0146], ["N", 0.6629, 0.6626, 0.015], ["N", 0.8276, 0.9963, 0.0138], ["N", 0.6689, 0.1669, 0.0131], ["N", 0.8346, 0.5018, 0.014], ["N", 0.0006, 0.8325, 0.0128], ["N", 0.003, 0.3335, 0.014], ["Ga", 0.1674, 0.6671, 0.0568], ["Ga", 0.3335, 0.9998, 0.0564], ["Ga", 0.1661, 0.1656, 0.0565], ["Ga", 0.3333, 0.4996, 0.0565], ["Ga", 0.4994, 0.8336, 0.0562], ["Ga", 0.4999, 0.3318, 0.0569], ["Ga", 0.6664, 0.6663, 0.0569], ["Ga", 0.8326, 0.9996, 0.0565], ["Ga", 0.6668, 0.1665, 0.056], ["Ga", 0.8333, 0.5005, 0.0565], ["Ga", 0.0003, 0.8334, 0.056], ["Ga", 0.0007, 0.3333, 0.0566], ["N", 0.0, 0.5, 0.0706], ["N", 0.1667, 0.8333, 0.0706], ["N", 0.0, 0.0, 0.0706], ["N", 0.1667, 0.3333, 0.0706], ["N", 0.3333, 0.6667, 0.0706], ["N", 0.3333, 0.1667, 0.0706], ["N", 0.5, 0.5, 0.0706], ["N", 0.6667, 0.8333, 0.0706], ["N", 0.5, 0.0, 0.0706], ["N", 0.6667, 0.3333, 0.0706], ["N", 0.8333, 0.6667, 0.0706], ["N", 0.8333, 0.1667, 0.0706], ["Ga", 0.0, 0.5, 0.1133], ["Ga", 0.1667, 0.8333, 0.1133], ["Ga", 0.0, 0.0, 0.1133], ["Ga", 0.1667, 0.3333, 0.1133], ["Ga", 0.3333, 0.6667, 0.1133], ["Ga", 0.3333, 0.1667, 0.1133], ["Ga", 0.5, 0.5, 0.1133], ["Ga", 0.6667, 0.8333, 0.1133], ["Ga", 0.5, 0.0, 0.1133], ["Ga", 0.6667, 0.3333, 0.1133], ["Ga", 0.8333, 0.6667, 0.1133], ["Ga", 0.8333, 0.1667, 0.1133], ["N", 0.1667, 0.6667, 0.1272], ["N", 0.3333, 1.0, 0.1272], ["N", 0.1667, 0.1667, 0.1272], ["N", 0.3333, 0.5, 0.1272], ["N", 0.5, 0.8333, 0.1272], ["N", 0.5, 0.3333, 0.1272], ["N", 0.6667, 0.6667, 0.1272], ["N", 0.8333, 1.0, 0.1272], ["N", 0.6667, 0.1667, 0.1272], ["N", 0.8333, 0.5, 0.1272], ["N", 0.0, 0.8333, 0.1272], ["N", 1.0, 0.3333, 0.1272], ["Ga", 0.1667, 0.6667, 0.1699], ["Ga", 0.3333, 1.0, 0.1699], ["Ga", 0.1667, 0.1667, 0.1699], ["Ga", 0.3333, 0.5, 0.1699], ["Ga", 0.5, 0.8333, 0.1699], ["Ga", 0.5, 0.3333, 0.1699], ["Ga", 0.6667, 0.6667, 0.1699], ["Ga", 0.8333, 1.0, 0.1699], ["Ga", 0.6667, 0.1667, 0.1699], ["Ga", 0.8333, 0.5, 0.1699], ["Ga", 0.0, 0.8333, 0.1699], ["Ga", 1.0, 0.3333, 0.1699], ["N", 0.0, 0.5, 0.1839], ["N", 0.1667, 0.8333, 0.1839], ["N", 0.0, 0.0, 0.1839], ["N", 0.1667, 0.3333, 0.1839], ["N", 0.3333, 0.6667, 0.1839], ["N", 0.3333, 0.1667, 0.1839], ["N", 0.5, 0.5, 0.1839], ["N", 0.6667, 0.8333, 0.1839], ["N", 0.5, 0.0, 0.1839], ["N", 0.6667, 0.3333, 0.1839], ["N", 0.8333, 0.6667, 0.1839], ["N", 0.8333, 0.1667, 0.1839], ["Ga", 0.0, 0.5, 0.2266], ["Ga", 0.1667, 0.8333, 0.2266], ["Ga", 0.0, 0.0, 0.2266], ["Ga", 0.1667, 0.3333, 0.2266], ["Ga", 0.3333, 0.6667, 0.2266], ["Ga", 0.3333, 0.1667, 0.2266], ["Ga", 0.5, 0.5, 0.2266], ["Ga", 0.6667, 0.8333, 0.2266], ["Ga", 0.5, 0.0, 0.2266], ["Ga", 0.6667, 0.3333, 0.2266], ["Ga", 0.8333, 0.6667, 0.2266], ["Ga", 0.8333, 0.1667, 0.2266], ["N", 0.1667, 0.6667, 0.2405], ["N", 0.3333, 1.0, 0.2405], ["N", 0.1667, 0.1667, 0.2405], ["N", 0.3333, 0.5, 0.2405], ["N", 0.5, 0.8333, 0.2405], ["N", 0.5, 0.3333, 0.2405], ["N", 0.6667, 0.6667, 0.2405], ["N", 0.8333, 1.0, 0.2405], ["N", 0.6667, 0.1667, 0.2405], ["N", 0.8333, 0.5, 0.2405], ["N", 0.0, 0.8333, 0.2405], ["N", 1.0, 0.3333, 0.2405], ["H", 0.3333, 1.0, 0.2628], ["H", 0.1667, 0.1667, 0.2628], ["H", 0.3333, 0.5, 0.2628], ["H", 0.5, 0.8333, 0.2628], ["H", 0.6667, 0.6667, 0.2628], ["H", 0.6667, 0.1667, 0.2628], ["H", 0.8333, 0.5, 0.2628], ["H", 0.0, 0.8333, 0.2628], ["H", 1.0, 0.3333, 0.2628], ["Ga", 0.5708, 0.9085, 0.8909], ["O", 0.049, 0.2143, 0.7514], ["O", 0.3115, 0.1431, 0.9593], ["O", 0.6352, 0.8027, 0.9606], ["Ga", 0.6709, 0.1861, 0.7644], ["Ga", 0.4702, 0.1633, 0.8854], ["Ga", 0.786, 0.681, 0.8845], ["O", 0.4916, 0.4804, 0.6514], ["O", 0.5239, 0.3742, 0.8058], ["Ga", 0.8113, 0.3232, 0.6765], ["O", 0.8837, 0.3928, 0.755], ["O", 0.8182, 0.4878, 0.6968], ["O", 0.3512, 0.6683, 0.6523], ["O", 0.6559, 0.1862, 0.6988], ["O", 0.3484, 0.6504, 0.8086], ["O", 0.8463, 0.6748, 0.6524], ["O", 0.2759, 0.3836, 0.7927], ["Ga", 0.6164, 0.3041, 0.8279], ["Ga", 0.8091, 0.7977, 0.6796], ["Ga", 0.3056, 0.9701, 0.7605], ["O", 0.7046, 0.3708, 0.9596], ["O", 0.6118, 0.8769, 0.7855], ["O", 0.0021, 0.3416, 0.8029], ["O", 0.26, 0.8246, 0.8501], ["O", 0.0576, 0.6177, 0.8058], ["O", 0.5825, 0.083, 0.8943], ["O", 0.0165, 0.5148, 0.9604], ["O", 0.952, 0.9942, 0.9595], ["O", 0.8464, 0.1902, 0.6532], ["Ga", 0.6743, 0.5156, 0.9407], ["O", 0.0814, 0.1864, 0.8451], ["O", 0.8916, 0.8455, 0.9051], ["O", 0.3364, 0.513, 0.6946], ["O", 0.6972, 0.7071, 0.8114], ["Nb", 0.0018, 0.3173, 0.8428], ["O", 0.1484, 0.805, 0.7461], ["O", 0.7888, 0.5129, 0.8084], ["O", 0.7151, 0.249, 0.8025], ["O", 0.1356, 0.9667, 0.8576], ["O", 0.8053, 0.6822, 0.9604], ["Ga", 0.5572, 0.8987, 0.7469], ["O", 0.6178, 0.3102, 0.7472], ["O", 0.549, 0.8577, 0.7049], ["O", 0.3024, 0.9057, 0.7975], ["O", 0.4818, 0.3397, 0.6972], ["Ga", 0.9, 0.4308, 0.7966], ["O", 0.748, 0.0774, 0.749], ["O", 0.4963, 0.0212, 0.9593], ["O", 0.8839, 0.355, 0.9073], ["O", 0.3539, 0.3338, 0.8582], ["Ga", 0.3408, 0.3021, 0.8186], ["O", 0.4809, 0.3047, 0.91], ["O", 0.3082, 0.128, 0.7452], ["O", 0.1579, 0.4339, 0.8644], ["Ga", 0.4928, 0.4619, 0.8868], ["O", 0.7375, 0.9551, 0.9106], ["O", 0.9937, 0.8401, 0.8063], ["O", 0.1067, 0.6703, 0.9048], ["O", 0.6504, 0.6414, 0.6947], ["O", 0.318, 0.6381, 0.9589], ["Ga", 0.8897, 0.0522, 0.7632], ["O", 0.3139, 0.1638, 0.6514], ["Nb", 0.0363, 0.0037, 0.8272], ["Ga", 0.3319, 0.3465, 0.6769], ["O", 0.9506, 0.689, 0.864], ["Ga", 0.3388, 0.9995, 0.9431], ["Ga", 0.5444, 0.0038, 0.6873], ["Ga", 0.1759, 0.6634, 0.9415], ["O", 0.4973, 0.4534, 0.9622], ["Ga", 0.5046, 0.6762, 0.6789], ["O", 0.3027, 0.994, 0.9035], ["O", 0.667, 0.8104, 0.6538], ["O", 0.4682, 0.9942, 0.6507], ["Ga", 0.2129, 0.6845, 0.7333], ["Nb", 0.3471, 0.5557, 0.7752], ["O", 0.9612, 0.7862, 0.7001], ["Ga", 0.9317, 0.529, 0.8879], ["Ga", 0.4849, 0.199, 0.7182], ["O", 0.426, 0.7647, 0.9086], ["O", 0.4959, 0.033, 0.7525], ["O", 0.7951, 0.5468, 0.9089], ["Nb", 0.695, 0.8672, 0.8197], ["O", 0.0107, 0.5123, 0.6531], ["O", 0.1406, 0.6371, 0.6971], ["O", 0.8629, 0.9138, 0.8511], ["Ga", 0.0043, 0.6716, 0.6749], ["Ga", 0.16, 0.8343, 0.8823], ["O", 0.1734, 0.5102, 0.75], ["O", 0.6622, 0.32, 0.8666], ["Ga", 0.4826, 0.6839, 0.9354], ["Ga", 0.3492, 0.3118, 0.9403], ["Ga", 0.653, 0.5528, 0.7885], ["O", 0.6899, 0.3626, 0.6516], ["O", 0.4455, 0.1412, 0.8443], ["Ga", 0.7978, 0.837, 0.9398], ["O", 0.8719, 0.2063, 0.9595], ["Ga", 0.1974, 0.3023, 0.8806], ["Ga", 0.0094, 0.1699, 0.9432], ["O", 0.3226, 0.4112, 0.91], ["O", 0.8665, 0.9862, 0.6963], ["Ga", 0.243, 0.7296, 0.8159], ["O", 0.8116, 0.6263, 0.7551], ["O", 0.1546, 0.8359, 0.6524], ["O", 0.3798, 0.0156, 0.7014], ["O", 0.5948, 0.6158, 0.9183], ["Ga", 0.9402, 0.6726, 0.8239], ["O", 0.0012, 0.0473, 0.6475], ["O", 0.1671, 0.3469, 0.6532], ["O", 0.519, 0.5757, 0.7665], ["Ga", 0.2901, 0.9946, 0.8306], ["Ga", 0.7501, 0.2285, 0.8813], ["Ga", 0.0157, 0.3524, 0.7379], ["O", 0.0456, 0.1605, 0.904], ["Ga", 0.9683, 0.7889, 0.7405], ["Ga", 0.191, 0.5256, 0.6725], ["O", 0.3802, 0.741, 0.7511], ["Ga", 0.1496, 0.132, 0.7359], ["O", 0.9719, 0.317, 0.6988], ["O", 0.5939, 0.8749, 0.8512], ["Nb", 0.9812, 0.1483, 0.677], ["Ga", 0.8858, 0.0086, 0.8862], ["Ga", 0.6418, 0.4798, 0.6753], ["O", 0.195, 0.8268, 0.9591], ["O", 0.6325, 0.5791, 0.8626], ["Ga", 0.7811, 0.4675, 0.7357], ["O", 0.1626, 0.2001, 0.6983], ["O", 0.1773, 0.2992, 0.96], ["O", 0.8458, 0.1541, 0.8628], ["O", 0.8837, 0.0195, 0.8023], ["O", 0.9906, 0.963, 0.749], ["O", 0.2262, 0.1117, 0.8088], ["Ga", 0.306, 0.0031, 0.6649], ["O", 0.923, 0.4315, 0.8526], ["Ga", 0.8548, 0.3577, 0.9459]]}, "structure_after_r2scan": {"lattice_angstrom": [[9.567, 5.524, 0.0], [-9.567, 5.524, 0.0], [0.0, 0.0, 45.852]], "sites_fractional": [["Ga", 0.0003, 0.5019, 0.6122], ["Ga", 0.1633, 0.8319, 0.6114], ["Ga", 0.0016, 0.0058, 0.6088], ["Ga", 0.1668, 0.3365, 0.6122], ["Ga", 0.338, 0.6708, 0.6124], ["Ga", 0.332, 0.17, 0.6113], ["Ga", 0.4981, 0.4981, 0.6114], ["Ga", 0.6669, 0.8311, 0.6138], ["Ga", 0.4989, 0.0003, 0.6111], ["Ga", 0.6675, 0.3367, 0.612], ["Ga", 0.8335, 0.6681, 0.6119], ["Ga", 0.8329, 0.1681, 0.6124], ["N", 0.1688, 0.6681, 0.5983], ["N", 0.3307, 0.0003, 0.598], ["N", 0.1687, 0.1731, 0.5967], ["N", 0.3334, 0.5018, 0.5979], ["N", 0.5038, 0.8358, 0.5983], ["N", 0.5005, 0.3329, 0.5975], ["N", 0.6661, 0.6656, 0.5982], ["N", 0.8291, 0.0, 0.598], ["N", 0.6667, 0.1685, 0.5986], ["N", 0.8357, 0.5031, 0.5977], ["N", 0.9992, 0.8361, 0.5977], ["N", 0.9995, 0.3349, 0.5983], ["Ga", 0.1672, 0.6666, 0.5556], ["Ga", 0.3328, 0.0001, 0.5554], ["Ga", 0.1677, 0.1685, 0.5548], ["Ga", 0.3332, 0.5001, 0.5555], ["Ga", 0.5008, 0.8334, 0.5557], ["Ga", 0.5003, 0.3333, 0.5552], ["Ga", 0.6667, 0.6667, 0.5557], ["Ga", 0.8315, 0.9997, 0.5554], ["Ga", 0.6669, 0.1672, 0.5557], ["Ga", 0.8339, 0.5006, 0.5554], ["Ga", 0.9997, 0.8332, 0.5551], ["Ga", 0.0002, 0.3336, 0.5556], ["N", 0.0, 0.5, 0.5413], ["N", 0.1667, 0.8333, 0.5413], ["N", 0.0, 0.0, 0.5413], ["N", 0.1667, 0.3333, 0.5413], ["N", 0.3333, 0.6667, 0.5413], ["N", 0.3333, 0.1667, 0.5413], ["N", 0.5, 0.5, 0.5413], ["N", 0.6667, 0.8333, 0.5413], ["N", 0.5, 0.0, 0.5413], ["N", 0.6667, 0.3333, 0.5413], ["N", 0.8333, 0.6667, 0.5413], ["N", 0.8333, 0.1667, 0.5413], ["Ga", 0.0, 0.5, 0.4986], ["Ga", 0.1667, 0.8333, 0.4986], ["Ga", 0.0, 0.0, 0.4986], ["Ga", 0.1667, 0.3333, 0.4986], ["Ga", 0.3333, 0.6667, 0.4986], ["Ga", 0.3333, 0.1667, 0.4986], ["Ga", 0.5, 0.5, 0.4986], ["Ga", 0.6667, 0.8333, 0.4986], ["Ga", 0.5, 0.0, 0.4986], ["Ga", 0.6667, 0.3333, 0.4986], ["Ga", 0.8333, 0.6667, 0.4986], ["Ga", 0.8333, 0.1667, 0.4986], ["N", 0.1667, 0.6667, 0.4847], ["N", 0.3333, 1.0, 0.4847], ["N", 0.1667, 0.1667, 0.4847], ["N", 0.3333, 0.5, 0.4847], ["N", 0.5, 0.8333, 0.4847], ["N", 0.5, 0.3333, 0.4847], ["N", 0.6667, 0.6667, 0.4847], ["N", 0.8333, 1.0, 0.4847], ["N", 0.6667, 0.1667, 0.4847], ["N", 0.8333, 0.5, 0.4847], ["N", 0.0, 0.8333, 0.4847], ["N", 1.0, 0.3333, 0.4847], ["Ga", 0.1667, 0.6667, 0.442], ["Ga", 0.3333, 1.0, 0.442], ["Ga", 0.1667, 0.1667, 0.442], ["Ga", 0.3333, 0.5, 0.442], ["Ga", 0.5, 0.8333, 0.442], ["Ga", 0.5, 0.3333, 0.442], ["Ga", 0.6667, 0.6667, 0.442], ["Ga", 0.8333, 1.0, 0.442], ["Ga", 0.6667, 0.1667, 0.442], ["Ga", 0.8333, 0.5, 0.442], ["Ga", 0.0, 0.8333, 0.442], ["Ga", 1.0, 0.3333, 0.442], ["N", 0.0, 0.5, 0.428], ["N", 0.1667, 0.8333, 0.428], ["N", 0.0, 0.0, 0.428], ["N", 0.1667, 0.3333, 0.428], ["N", 0.3333, 0.6667, 0.428], ["N", 0.3333, 0.1667, 0.428], ["N", 0.5, 0.5, 0.428], ["N", 0.6667, 0.8333, 0.428], ["N", 0.5, 0.0, 0.428], ["N", 0.6667, 0.3333, 0.428], ["N", 0.8333, 0.6667, 0.428], ["N", 0.8333, 0.1667, 0.428], ["Ga", 0.0, 0.5, 0.3853], ["Ga", 0.1667, 0.8333, 0.3853], ["Ga", 0.0, 0.0, 0.3853], ["Ga", 0.1667, 0.3333, 0.3853], ["Ga", 0.3333, 0.6667, 0.3853], ["Ga", 0.3333, 0.1667, 0.3853], ["Ga", 0.5, 0.5, 0.3853], ["Ga", 0.6667, 0.8333, 0.3853], ["Ga", 0.5, 0.0, 0.3853], ["Ga", 0.6667, 0.3333, 0.3853], ["Ga", 0.8333, 0.6667, 0.3853], ["Ga", 0.8333, 0.1667, 0.3853], ["N", 0.1667, 0.6667, 0.3714], ["N", 0.3333, 1.0, 0.3714], ["N", 0.1667, 0.1667, 0.3714], ["N", 0.3333, 0.5, 0.3714], ["N", 0.5, 0.8333, 0.3714], ["N", 0.5, 0.3333, 0.3714], ["N", 0.6667, 0.6667, 0.3714], ["N", 0.8333, 1.0, 0.3714], ["N", 0.6667, 0.1667, 0.3714], ["N", 0.8333, 0.5, 0.3714], ["N", 0.0, 0.8333, 0.3714], ["N", 1.0, 0.3333, 0.3714], ["H", 0.3333, 1.0, 0.3491], ["H", 0.1667, 0.1667, 0.3491], ["H", 0.3333, 0.5, 0.3491], ["H", 0.5, 0.8333, 0.3491], ["H", 0.6667, 0.6667, 0.3491], ["H", 0.6667, 0.1667, 0.3491], ["H", 0.8333, 0.5, 0.3491], ["H", 0.0, 0.8333, 0.3491], ["H", 1.0, 0.3333, 0.3491], ["Ga", 0.0042, 0.5033, 0.0015], ["Ga", 0.1696, 0.8326, 0.9998], ["Ga", 0.9954, 0.9973, 0.9995], ["Ga", 0.1694, 0.331, 0.9998], ["Ga", 0.3338, 0.6637, 0.9997], ["Ga", 0.3305, 0.1617, 0.0003], ["Ga", 0.5009, 0.4941, 0.0014], ["Ga", 0.6598, 0.828, 0.0005], ["Ga", 0.5002, 0.0013, 0.9982], ["Ga", 0.6681, 0.3343, 0.9998], ["Ga", 0.8316, 0.6684, 0.9997], ["Ga", 0.8359, 0.1671, 0.0002], ["N", 0.1701, 0.6675, 0.0143], ["N", 0.3328, 0.9984, 0.0143], ["N", 0.1634, 0.1618, 0.0141], ["N", 0.3345, 0.4975, 0.0137], ["N", 0.4965, 0.8329, 0.0136], ["N", 0.4995, 0.3263, 0.0146], ["N", 0.6638, 0.6636, 0.015], ["N", 0.8286, 0.9972, 0.0138], ["N", 0.6698, 0.168, 0.0131], ["N", 0.8357, 0.5031, 0.014], ["N", 0.0017, 0.8336, 0.0128], ["N", 0.0041, 0.3346, 0.014], ["Ga", 0.1676, 0.6672, 0.0568], ["Ga", 0.3336, 1.0, 0.0564], ["Ga", 0.1662, 0.1658, 0.0565], ["Ga", 0.3334, 0.4997, 0.0565], ["Ga", 0.4994, 0.8337, 0.0562], ["Ga", 0.5, 0.332, 0.0568], ["Ga", 0.6663, 0.6664, 0.0569], ["Ga", 0.8326, 0.9997, 0.0565], ["Ga", 0.6668, 0.1667, 0.056], ["Ga", 0.8334, 0.5007, 0.0565], ["Ga", 0.0004, 0.8336, 0.056], ["Ga", 0.0008, 0.3334, 0.0566], ["N", 0.0, 0.5, 0.0706], ["N", 0.1667, 0.8333, 0.0706], ["N", 0.0, 0.0, 0.0706], ["N", 0.1667, 0.3333, 0.0706], ["N", 0.3333, 0.6667, 0.0706], ["N", 0.3333, 0.1667, 0.0706], ["N", 0.5, 0.5, 0.0706], ["N", 0.6667, 0.8333, 0.0706], ["N", 0.5, 0.0, 0.0706], ["N", 0.6667, 0.3333, 0.0706], ["N", 0.8333, 0.6667, 0.0706], ["N", 0.8333, 0.1667, 0.0706], ["Ga", 0.0, 0.5, 0.1133], ["Ga", 0.1667, 0.8333, 0.1133], ["Ga", 0.0, 0.0, 0.1133], ["Ga", 0.1667, 0.3333, 0.1133], ["Ga", 0.3333, 0.6667, 0.1133], ["Ga", 0.3333, 0.1667, 0.1133], ["Ga", 0.5, 0.5, 0.1133], ["Ga", 0.6667, 0.8333, 0.1133], ["Ga", 0.5, 0.0, 0.1133], ["Ga", 0.6667, 0.3333, 0.1133], ["Ga", 0.8333, 0.6667, 0.1133], ["Ga", 0.8333, 0.1667, 0.1133], ["N", 0.1667, 0.6667, 0.1272], ["N", 0.3333, 1.0, 0.1272], ["N", 0.1667, 0.1667, 0.1272], ["N", 0.3333, 0.5, 0.1272], ["N", 0.5, 0.8333, 0.1272], ["N", 0.5, 0.3333, 0.1272], ["N", 0.6667, 0.6667, 0.1272], ["N", 0.8333, 1.0, 0.1272], ["N", 0.6667, 0.1667, 0.1272], ["N", 0.8333, 0.5, 0.1272], ["N", 0.0, 0.8333, 0.1272], ["N", 1.0, 0.3333, 0.1272], ["Ga", 0.1667, 0.6667, 0.1699], ["Ga", 0.3333, 1.0, 0.1699], ["Ga", 0.1667, 0.1667, 0.1699], ["Ga", 0.3333, 0.5, 0.1699], ["Ga", 0.5, 0.8333, 0.1699], ["Ga", 0.5, 0.3333, 0.1699], ["Ga", 0.6667, 0.6667, 0.1699], ["Ga", 0.8333, 1.0, 0.1699], ["Ga", 0.6667, 0.1667, 0.1699], ["Ga", 0.8333, 0.5, 0.1699], ["Ga", 0.0, 0.8333, 0.1699], ["Ga", 1.0, 0.3333, 0.1699], ["N", 0.0, 0.5, 0.1839], ["N", 0.1667, 0.8333, 0.1839], ["N", 0.0, 0.0, 0.1839], ["N", 0.1667, 0.3333, 0.1839], ["N", 0.3333, 0.6667, 0.1839], ["N", 0.3333, 0.1667, 0.1839], ["N", 0.5, 0.5, 0.1839], ["N", 0.6667, 0.8333, 0.1839], ["N", 0.5, 0.0, 0.1839], ["N", 0.6667, 0.3333, 0.1839], ["N", 0.8333, 0.6667, 0.1839], ["N", 0.8333, 0.1667, 0.1839], ["Ga", 0.0, 0.5, 0.2266], ["Ga", 0.1667, 0.8333, 0.2266], ["Ga", 0.0, 0.0, 0.2266], ["Ga", 0.1667, 0.3333, 0.2266], ["Ga", 0.3333, 0.6667, 0.2266], ["Ga", 0.3333, 0.1667, 0.2266], ["Ga", 0.5, 0.5, 0.2266], ["Ga", 0.6667, 0.8333, 0.2266], ["Ga", 0.5, 0.0, 0.2266], ["Ga", 0.6667, 0.3333, 0.2266], ["Ga", 0.8333, 0.6667, 0.2266], ["Ga", 0.8333, 0.1667, 0.2266], ["N", 0.1667, 0.6667, 0.2405], ["N", 0.3333, 1.0, 0.2405], ["N", 0.1667, 0.1667, 0.2405], ["N", 0.3333, 0.5, 0.2405], ["N", 0.5, 0.8333, 0.2405], ["N", 0.5, 0.3333, 0.2405], ["N", 0.6667, 0.6667, 0.2405], ["N", 0.8333, 1.0, 0.2405], ["N", 0.6667, 0.1667, 0.2405], ["N", 0.8333, 0.5, 0.2405], ["N", 0.0, 0.8333, 0.2405], ["N", 1.0, 0.3333, 0.2405], ["H", 0.3333, 1.0, 0.2628], ["H", 0.1667, 0.1667, 0.2628], ["H", 0.3333, 0.5, 0.2628], ["H", 0.5, 0.8333, 0.2628], ["H", 0.6667, 0.6667, 0.2628], ["H", 0.6667, 0.1667, 0.2628], ["H", 0.8333, 0.5, 0.2628], ["H", 0.0, 0.8333, 0.2628], ["H", 1.0, 0.3333, 0.2628], ["Ga", 0.5733, 0.9105, 0.8907], ["O", 0.0457, 0.2105, 0.7515], ["O", 0.3142, 0.1446, 0.9593], ["O", 0.6365, 0.8038, 0.9606], ["Ga", 0.6686, 0.1837, 0.7643], ["Ga", 0.4725, 0.164, 0.8852], ["Ga", 0.7885, 0.6826, 0.8844], ["O", 0.4887, 0.476, 0.6514], ["O", 0.5236, 0.3742, 0.8062], ["Ga", 0.8055, 0.3178, 0.6769], ["O", 0.8823, 0.3914, 0.7549], ["O", 0.8139, 0.4827, 0.6968], ["O", 0.35, 0.6671, 0.6525], ["O", 0.6512, 0.1816, 0.6991], ["O", 0.3475, 0.6486, 0.8092], ["O", 0.8452, 0.6735, 0.6524], ["O", 0.2724, 0.3811, 0.7933], ["Ga", 0.6178, 0.3048, 0.8279], ["Ga", 0.8069, 0.7928, 0.6796], ["Ga", 0.3028, 0.9663, 0.7605], ["O", 0.7071, 0.3727, 0.9598], ["O", 0.6123, 0.8733, 0.7854], ["O", 0.9999, 0.3397, 0.8029], ["O", 0.2602, 0.8239, 0.8503], ["O", 0.0567, 0.6154, 0.8061], ["O", 0.585, 0.0845, 0.8944], ["O", 0.0185, 0.5161, 0.9605], ["O", 0.9531, 0.9955, 0.9595], ["O", 0.8431, 0.1873, 0.6534], ["Ga", 0.6763, 0.5177, 0.9407], ["O", 0.083, 0.186, 0.8453], ["O", 0.8937, 0.8469, 0.9051], ["O", 0.3354, 0.5118, 0.6948], ["O", 0.6999, 0.7066, 0.8117], ["Nb", 0.0037, 0.3172, 0.8428], ["O", 0.1455, 0.8007, 0.7465], ["O", 0.7883, 0.5108, 0.8089], ["O", 0.7133, 0.2475, 0.8023], ["O", 0.1364, 0.9672, 0.8577], ["O", 0.8064, 0.6837, 0.9605], ["Ga", 0.5542, 0.8953, 0.7473], ["O", 0.6148, 0.3068, 0.7471], ["O", 0.544, 0.8528, 0.7053], ["O", 0.3007, 0.9038, 0.7976], ["O", 0.4778, 0.3365, 0.6974], ["Ga", 0.899, 0.429, 0.7963], ["O", 0.7455, 0.0749, 0.7492], ["O", 0.4968, 0.0209, 0.9594], ["O", 0.8853, 0.356, 0.9076], ["O", 0.3558, 0.3345, 0.8583], ["Ga", 0.3402, 0.3012, 0.8187], ["O", 0.482, 0.3049, 0.91], ["O", 0.3048, 0.1238, 0.7451], ["O", 0.1613, 0.4348, 0.8639], ["Ga", 0.4949, 0.4619, 0.8867], ["O", 0.7396, 0.9563, 0.9107], ["O", 0.9961, 0.8391, 0.8067], ["O", 0.1081, 0.6715, 0.905], ["O", 0.6477, 0.6379, 0.6948], ["O", 0.3201, 0.6407, 0.9589], ["Ga", 0.8862, 0.0477, 0.7631], ["O", 0.3121, 0.1612, 0.6515], ["Nb", 0.0366, 0.0033, 0.827], ["Ga", 0.3289, 0.3449, 0.6771], ["O", 0.9518, 0.6886, 0.8642], ["Ga", 0.3404, 0.0006, 0.9429], ["Ga", 0.54, 0.9993, 0.6875], ["Ga", 0.1776, 0.6653, 0.9415], ["O", 0.4994, 0.4543, 0.9621], ["Ga", 0.5033, 0.6759, 0.6793], ["O", 0.3047, 0.9944, 0.9034], ["O", 0.6652, 0.8075, 0.654], ["O", 0.4659, 0.9916, 0.6507], ["Ga", 0.2103, 0.6802, 0.7337], ["Nb", 0.3448, 0.5536, 0.7757], ["O", 0.9579, 0.7802, 0.7004], ["Ga", 0.9334, 0.5299, 0.888], ["Ga", 0.4811, 0.1958, 0.7182], ["O", 0.4281, 0.7675, 0.9087], ["O", 0.4932, 0.0295, 0.753], ["O", 0.797, 0.5483, 0.9091], ["Nb", 0.696, 0.8659, 0.8198], ["O", 0.0104, 0.5128, 0.653], ["O", 0.1381, 0.6336, 0.6975], ["O", 0.8647, 0.9137, 0.8513], ["Ga", 0.0035, 0.6691, 0.6748], ["Ga", 0.1608, 0.8353, 0.8822], ["O", 0.1721, 0.5062, 0.7501], ["O", 0.663, 0.3202, 0.8667], ["Ga", 0.4846, 0.6863, 0.9353], ["Ga", 0.3518, 0.3132, 0.9401], ["Ga", 0.652, 0.5517, 0.7887], ["O", 0.6857, 0.3579, 0.6518], ["O", 0.4462, 0.1409, 0.8443], ["Ga", 0.7994, 0.8384, 0.9396], ["O", 0.8739, 0.2076, 0.9597], ["Ga", 0.1999, 0.3043, 0.8806], ["Ga", 0.0111, 0.1711, 0.9432], ["O", 0.325, 0.4132, 0.91], ["O", 0.8649, 0.9814, 0.6963], ["Ga", 0.2423, 0.7284, 0.8161], ["O", 0.8093, 0.6228, 0.7553], ["O", 0.153, 0.8334, 0.6525], ["O", 0.3766, 0.0121, 0.7015], ["O", 0.597, 0.6182, 0.9182], ["Ga", 0.9399, 0.6709, 0.824], ["O", 0.9997, 0.0479, 0.6474], ["O", 0.1661, 0.3466, 0.6534], ["O", 0.5166, 0.5731, 0.7671], ["Ga", 0.2904, 0.994, 0.8307], ["Ga", 0.7528, 0.2302, 0.8812], ["Ga", 0.0135, 0.3491, 0.7381], ["O", 0.0474, 0.1622, 0.9041], ["Ga", 0.9663, 0.7852, 0.7407], ["Ga", 0.1905, 0.5251, 0.6726], ["O", 0.3769, 0.7392, 0.7521], ["Ga", 0.1465, 0.1288, 0.736], ["O", 0.9665, 0.3119, 0.6991], ["O", 0.5958, 0.8754, 0.8513], ["Nb", 0.9777, 0.1449, 0.6773], ["Ga", 0.8877, 0.0105, 0.886], ["Ga", 0.6372, 0.475, 0.6754], ["O", 0.1967, 0.8282, 0.9593], ["O", 0.6347, 0.5789, 0.8627], ["Ga", 0.7779, 0.4643, 0.7358], ["O", 0.1595, 0.1981, 0.6986], ["O", 0.1788, 0.3002, 0.9599], ["O", 0.8473, 0.1539, 0.863], ["O", 0.8835, 0.0179, 0.8024], ["O", 0.9881, 0.959, 0.7493], ["O", 0.2267, 0.111, 0.8089], ["Ga", 0.3044, 0.0007, 0.6649], ["O", 0.9242, 0.4299, 0.8533], ["Ga", 0.8567, 0.3588, 0.9461]]}, "definitions": "The barrier for holes is the channel's valence edge less the insulator's, and that for electrons is the insulator's conduction edge less the channel's. By our own rule, the glass's valence edge passes over one filled level for every 20 anions, which in oxides usually puts it 0.2 to 0.7 eV under the highest, and with nitrogen can put it further. Its conduction edge passes over up to as many empty levels that are spread over fewer than ten atoms.", "run_times": ["r²SCAN and HSE06 on the channel's crystal (4 atoms): 11 s on 16 vCPUs (Intel Xeon).", "melt, quench and vibrations of the glass with PET-MAD, 6 runs (120 atoms): 2,551 to 3,313 s each on 4 vCPUs (AMD EPYC).", "r²SCAN relaxation of the glass in the DFT code, 6 runs (120 atoms): 232 to 789 s each on 16 vCPUs (AMD EPYC, Intel Xeon).", "levels of the glass in the DFT code, once with HSE06 and twice with dielectric-dependent PBE0, 6 runs (120 atoms): 422 to 808 s each on 16 vCPUs (AMD EPYC, Intel Xeon).", "melt and quench of the insulator on the channel with PET-MAD, 10 runs (302 atoms): 739 to 1,854 s each on 16 vCPUs (AMD EPYC, Intel Xeon).", "r²SCAN relaxation of the stack in the DFT code, 10 runs (392 atoms): 300 to 1,055 s each on 16 vCPUs (AMD EPYC, Intel Xeon)."]}